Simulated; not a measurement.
{"step": "RhCp(CO)* → Rh(CO)* + (Cp)*", "abbreviations": {"Cp": "cyclopentadienyl, C5H5"}, "face": "MnP-type RhSi(011)", "about": "Part of a network of reactions for the thermal atomic layer deposition of RhSi on itself. The slab was cut from the crystal at rev-vdW-DF2's lattice (a = 5.570, b = 3.107, c = 6.393 Å), and is 7.0 Å thick, with its lowest 50% of atoms held and Si outermost. In rev-vdW-DF2 it had the lowest surface energy of 38 endings of 9 low-index faces that aren't polar, each in its smallest cell, at chemical potentials midway between those of the film's equilibria with its two neighbouring solids. In rev-vdW-DF2's tests of this slab with Cl, CO and an adatom, a finer k-mesh than the energies' moved an energy of adsorption by up to 0.02 eV (1.2%), and more held layers by 0.05 eV (3.8%), where the percentages are of those energies' mean size. The film is taken to be this form of the crystal, though it may grow in another, or be amorphous.", "method": "Plane-wave PAW DFT in our DFT code. rev-vdW-DF2 made the structures and vibrations, from starts that learned potentials proposed, and r²SCAN+rVV10, optB88-vdW and RPBE are single points on those structures. optB88-vdW is close kin to rev-vdW-DF2, so their agreement shows little, and RPBE has no dispersion, so it binds large fragments too weakly. A star marks what is adsorbed. Each fragment is alone in its cell on a clean face, where a film that grows is crowded and rough. Energies are electronic, with no zero-point energy unless they say so. The slab is Rh48Si48, with its lowest 48 atoms held, in a cell of 1.58 nm² by 25 Å, with a dipole correction. Its k-mesh is 2×2 shifted for structures and 2×2 shifted for energies, which are extrapolated from a Gaussian smearing of 0.2 eV. Each energy had a search for lower electronic states. rev-vdW-DF2's also tested for a magnet, and the other methods have spin only where it found one. Wavenumbers are with the slab held still, so by the reduced mass the stretch of a bond to one of its atoms is too low, by up to about half where that atom is much the lighter. Reactants and products are each at their lowest found, and apart, from runs that aren't among those timed here. Atoms count as bonded within 1.22 times the sum of their covalent radii plus 0.1 Å, and hollows of different stacking aren't told apart.", "search": "The learned potential PET-MAD began 32 scans, and refined the lowest, which it also tried at 24 other places. Another learned potential climbed from 32 copies of the lowest tops. DFT tried 4 of the lowest paths, and a lower one may exist. Moves between sites and conformers are taken to be faster than the step. One calculator jumped between all these structures, which is the likely cause of any warning on its trajectory's energy.", "known_errors": ["Against 15 barriers of small molecules on Ru, Rh, Ir and NiAl, derived from measurements (three are those of functionals that match molecular beams, one of them RPBE), the mean absolute error was 0.41 eV (46% of the mean size) in rev-vdW-DF2, 0.50 (55%) in r²SCAN+rVV10, 0.35 (39%) in optB88-vdW and 0.16 (18%) in RPBE. On average rev-vdW-DF2 put the 7 from the gas 0.56 eV (77%) too low, the 5 splittings on the surface 0.29 eV (31%) too low and the 3 recombinations 0.28 eV (22%) too high. In rev-vdW-DF2, 29 differences between them of over 0.2 eV (0.87 on average) were 58% off, and 86% had the right sign. So rev-vdW-DF2 missed our pass mark (0.2 eV and 25%, with differences under 50% off and 85% right in sign). RPBE met it. Trends between faces are barely tested. No measured case had a halogen, a precursor or a large ligand, or was on Mo or a silicide.", "In all 26 whole reactions that were checked against tabulated enthalpies (of metal halides, carbonyls and RuO₄), all four methods put the way from the gaseous precursor to the film too far uphill, by a mean 1.6 to 1.9 eV a molecule (47% to 57% of the mean size). Their spread doesn't show this error, and how it's shared among the steps is unknown.", "A random 162 steps were searched again on PET-MAD alone, about three times as hard and from another seed. In rev-vdW-DF2 its top was over 0.1 eV lower (about 14% of a typical barrier) in 24, and that much higher in 11. Only 10 of the lower ones were converged saddles that lead to the products, and those were at most 0.5 eV lower.", "As a test of the program alone, VASP made r²SCAN+rVV10 single points on the same structures for 1099 steps of smaller fragments without spin. Its barriers differed from our DFT code's by a mean 0.004 eV (0.6% of their mean size), and by at most 0.03."], "outcome": "The top is a saddle that was converged on DFT's forces, with a negative curvature along its mode. DFT relaxations from its two sides gave the structures before and after it. Those could stop at 0.05 eV/Å, so either may be a shelf and no true minimum. It's the highest point of a path of several stages, not all of which DFT followed. The reactants are still whole on both sides of this saddle, so it only changes how they're bound. A further search went on from there towards the products, and its top lies 0.27 eV lower in rev-vdW-DF2.", "top_above_the_reactants_eV": {"rev-vdW-DF2": 1.2, "r²SCAN+rVV10": 1.35, "optB88-vdW": 1.23, "RPBE": 1.61, "range": "0.41 eV, 30% of their mean size (0.15 eV without RPBE)"}, "reaction_energy_eV": {"rev-vdW-DF2": 0.29, "r²SCAN+rVV10": 0.39, "optB88-vdW": 0.19, "RPBE": 0.4, "range": "0.21 eV, 66% of their mean size (0.20 eV without RPBE)", "signs": "agree"}, "rates": {"about": "By transition-state theory, at kT/h over the highest in free energy of the top and the two sides, with no tunnelling, diffusion or count of equivalent paths. Where two fragments meet, a constant is per site, and is to be multiplied by both coverages. The adsorbate's atoms vibrate harmonically on a rigid slab, with imaginary modes and those under 50 cm⁻¹ raised to that, which understates the entropy of what is loosely bound.", "°C": [200, 300, 400], "forward": {"rev-vdW-DF2_zero_point_change_to_the_top_eV": -0.08, "rev-vdW-DF2_prefactor_over_the_top_at_300_°C_per_s": "1.8e+11", "log10_rate_constant_per_s": {"rev-vdW-DF2": [-0.7, 1.4, 2.9], "r²SCAN+rVV10": [-2.2, 0.1, 1.8], "optB88-vdW": [-1.0, 1.2, 2.7], "RPBE": [-5.0, -2.2, -0.2], "range": [4.3, 3.6, 3.1], "range_without_RPBE": [1.5, 1.3, 1.1]}}, "backward": {"rev-vdW-DF2_zero_point_change_to_the_top_eV": -0.06, "rev-vdW-DF2_prefactor_over_the_top_at_300_°C_per_s": "1.0e+11", "log10_rate_constant_per_s": {"rev-vdW-DF2": [1.9, 3.5, 4.6], "r²SCAN+rVV10": [1.5, 3.1, 4.3], "optB88-vdW": [0.6, 2.4, 3.7], "RPBE": [-1.2, 0.9, 2.4], "range": [3.1, 2.6, 2.2], "range_without_RPBE": [1.3, 1.1, 0.9]}}}, "in_rev-vdW-DF2": {"apart": {"RhCp(CO)*": "Rh to 2 Rh and 2 Si; C to 1 Rh", "Rh(CO)*": "Rh to 4 Rh and 2 Si", "(Cp)*": "C to 1 Si"}, "along_the_path": {"before": {"eV_against_the_top_on_the_structures_mesh": -0.1, "parting_Rh1–C2_Å": 2.08, "bonded": "Rh to 2 Rh and 1 Si; C to 1 Si (×2); C to 1 Rh; C to 1 Rh and 1 Si; O to 1 Si"}, "top": {"eV_against_the_top_on_the_structures_mesh": 0.0, "parting_Rh1–C2_Å": 2.11, "bonded": "Rh to 2 Rh and 1 Si; C to 1 Si; C to 1 Rh; C to 1 Rh and 1 Si; O to 1 Si"}, "after": {"eV_against_the_top_on_the_structures_mesh": -0.32, "parting_Rh1–C2_Å": 2.22, "bonded": "Rh to 2 Rh and 2 Si; C to 1 Si; C to 1 Rh and 1 Si; O to 1 Si"}}, "at_the_top": {"bonds_to_the_slab_Å": {"Rh1–Si(s)": [2.47], "Rh1–Rh(s)": [2.79, 2.96], "C6–Si(s)": [1.95], "C8–Rh(s)": [2.37], "C12–Rh(s)": [1.99], "C12–Si(s)": [2.41], "O13–Si(s)": [1.9]}, "own_bonds_Å": {"Rh1–C2": 2.11, "Rh1–C4": 2.21, "C2–C4": 1.43, "C4–C6": 1.51, "C6–C8": 1.51, "C2–C10": 1.45, "C8–C10": 1.44, "Rh1–C12": 1.91, "C12–O13": 1.27}, "bader_charge_e": -1.24, "bader_charges_e": {"Rh1": 0.16, "C2": -0.11, "C4": -0.07, "C6": -0.55, "C8": -0.11, "C10": -0.13, "C12": 0.52, "O13": -1.27}, "work_function_eV": {"clean": 4.84, "with_it": 4.36}, "d_band_centre_of_the_bonded_atoms_when_clean_eV": -2.07, "largest_move_of_a_slab_atom_Å": 0.2, "wavenumbers_cm-1": "188i 59 88 116 144 157 178 225 293 338 384 398 439 540 609 627 639 741 759 767 828 864 888 921 944 984 1025 1033 1177 1214 1286 1312 1345 1355 2939 3027 3074 3100 3104", "structure_Å": "Rh1 0.00 0.00 1.60; C2 1.22 -0.71 3.17; H3 0.56 -0.88 4.02; C4 1.82 0.53 2.76; H5 1.67 1.48 3.27; C6 3.10 0.23 2.02; H7 3.99 0.58 2.56; C8 3.06 -1.26 1.77; H9 3.97 -1.86 1.76; C10 1.86 -1.76 2.40; H11 1.66 -2.82 2.54; C12 -0.75 1.72 1.24; O13 -0.77 2.90 1.73; Rh(s) 1.09 0.42 -0.93; Rh(s) -1.56 1.34 -0.53; Si(s) 0.80 -1.81 0.11; Si(s) 3.22 0.81 0.16; Rh(s) 3.06 -1.60 -0.57; Si(s) -1.35 3.78 0.15"}}, "run_times": ["a search for a fragment's poses with the learned potential PET-MAD (109 atoms): 1,516 s on 16 vCPUs (Intel Xeon).", "a search for a step's saddles with the learned potential PET-MAD, 2 runs (109 atoms): 2,495 to 2,632 s each on 16 vCPUs (AMD EPYC).", "rev-vdW-DF2 search for a saddle and its ends in our DFT code, with the learned potential PET-MAD choosing the steps, 3 runs (109 atoms): 1,418 to 4,221 s each on 16 vCPUs (AMD EPYC).", "rev-vdW-DF2 relaxation of a slab in our DFT code (96 atoms): 34 s on 16 vCPUs (AMD EPYC).", "rev-vdW-DF2 single point on a slab in our DFT code, with a search for lower electronic states, 3 runs (96 to 109 atoms): 30 to 1,343 s each on 16 vCPUs (AMD EPYC, Intel Xeon).", "r²SCAN+rVV10 single point on a slab in our DFT code, with a search for lower electronic states, 2 runs (96 to 109 atoms): 138 to 175 s each on 16 vCPUs (AMD EPYC).", "optB88-vdW single point on a slab in our DFT code, with a search for lower electronic states, 2 runs (96 to 109 atoms): 26 to 160 s each on 16 vCPUs (AMD EPYC, Intel Xeon).", "RPBE single point on a slab in our DFT code, with a search for lower electronic states, 2 runs (96 to 109 atoms): 19 to 36 s each on 16 vCPUs (AMD EPYC).", "searches for saddles and their ends with a learned potential, and not DFT (109 atoms): 32 s on one shared H100.", "rev-vdW-DF2 force constants of an adsorbate by finite differences in our DFT code, 3 runs (109 atoms): 572 to 1,048 s each on 16 vCPUs (AMD EPYC, Intel Xeon)."]}